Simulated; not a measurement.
{"what": "Modifying a surface, as before an etch: added S, on bare HfN(100)", "coverage": "16 S atoms in the cell, which is 19.6 per nm², or 2 for each (1×1) cell of the unreconstructed face", "series": "The coverage changes, through 1, 2, 4, 6, 8, 12 and 16 in the cell.", "method": "Plane-wave PAW DFT in our DFT code, with a smooth cutoff centred on 570 eV, a shifted 4×4 mesh, a dipole correction, and Gaussian smearing of 0.2 eV, extrapolated to zero. Slabs and gases were relaxed in r²SCAN+rVV10. RPBE and rev-vdW-DF2 are single points on the r²SCAN+rVV10 structures and lattice, and of those only rev-vdW-DF2 has dispersion. The cell keeps the untreated lattice, so a modified layer can be strained. Energies have no zero-point, thermal or spin–orbit terms, and none is a barrier. Each slab's energy had a search for lower electronic states, spin-polarised ones included. Each gas is the lowest of a few shapes, in each functional's own lowest spin, which needn't be the measured ground state.", "starting_surface": "Hf₃₂N₃₂, over 81.5 Å². The slab was cut from the bulk crystal, with 4 atomic layers. The lowest 2 are held at the bulk's places.", "search": "Basin hopping with short anneals, on the learned potentials PET-MAD-XS and PET-MAD-S (1.6), which have no spin, tried 23,223 structures, with the added atoms on the surface, in its bonds and beneath it. From the lowest, 200 more were tried on another learned potential. The lowest structures on like materials and with other added elements were also tried here, first on a learned potential. The structure shown was missed by this coverage's own search, and made from the lowest on a material with other elements of the same groups. The surface's own atoms could move, but none was added or lost. A structure didn't count if a molecule had come off, if two like added atoms had bonded, if one lay among the held atoms, or if it stood over 6 Å above the starting top. DFT calculated 21 of them and relaxed 4, with PET-MAD-S choosing the optimiser's steps. DFT ranked them without spin, apart from the few that had a search for lower states, and then tried 18 of the others again with spin. The lowest in this cell needn't be the real surface's form, nor one that it can reach.", "known_errors": "This surface's values haven't been checked against measurements. On elemental metals, r²SCAN+rVV10 overbound 14 measured adatoms by a mean 12% of their bonds (0.41 eV), and RPBE erred by 5%. Against nine measured enthalpies of reactions among main-group gases, the bare electronic energies were off by a mean 2% (0.16 eV) in r²SCAN+rVV10, 8% in RPBE, 5% in rev-vdW-DF2 and 2% in HSE06. Against four of tungsten's fluorides, which also lack spin–orbit coupling, r²SCAN+rVV10 overbound by a mean 7% (0.9 eV). Removal energies haven't been checked against measurements, and aren't etch rates. They can jump by several eV between coverages, with how well the hole heals. Of about 1,600 whose remaining atoms another calculation also reached, a fifth were over 10% lower with the rest in its lowest known form. RPBE's removal energies can be far below the others'. In one test each on Si, TiN and HfO₂, relaxing the slabs in RPBE at its own volume raised them by 1, 5 and 19% (up to 0.65 eV), which closed under a fifth of that difference. A second search, twice as hard and from another seed, ended over 0.05 eV a cell above or below the first in 3 of 78 plain overlayers, and in 33 of 76 rebuilt layers. Those 33 differed by a median 3% of the mean reaction energy (0.04 eV), and four by over 10%. On the same structures and one k-point, VASP differed from our DFT code by a mean 0.7% in both 173 reaction energies (0.01 eV) and 100 removal energies (0.03 eV). Lower structures can still have been missed. A rebuilt layer's shift of levels depends on the structure that its search ended in, which all the methods share. In 76 such layers a second search moved it by a mean 22% (0.24 eV) in r²SCAN+rVV10, and by up to 2 eV, with a change of sign. It moved 78 plain overlayers' shifts by a mean 4%, and seven of those by 0.05 to 0.5 eV.", "doubts": ["Some of these results are doubtful; see the notes after them."], "lowest_structure_in_r²SCAN+rVV10": "Back bonds broken in the cell: 45. Added atoms that lie beneath a neighbour: 10. Atoms other than H, N, O, S and halogens that lie over 1.2 Å from the starting places that they best match: 11 Hf (up to 5.2 Å; 6 lifted by over 1.5 Å, and at most 4.7). With so many moved, another matching of the atoms could give far fewer broken and new bonds. New bonds among the surface's own atoms: 7 Hf–N.", "reaction_energies_eV (negative is downhill)": [{"reaction": "1/2 S₂(g) → S(surface)", "mean_from_the_starting_surface": {"r²SCAN+rVV10": -1.72, "RPBE": -1.17, "rev-vdW-DF2": -1.48}, "methods_on_its_sign": "they agree", "mean_from_12_to_16_in_the_cell": {"r²SCAN+rVV10": -0.46, "RPBE": 0.07, "rev-vdW-DF2": -0.46}}, {"reaction": "S(g) → S(surface)", "mean_from_the_starting_surface": {"r²SCAN+rVV10": -4.14, "RPBE": -3.51, "rev-vdW-DF2": -3.94}, "methods_on_its_sign": "they agree"}, {"reaction": "H₂S(g) → S(surface) + H₂(g)", "mean_from_the_starting_surface": {"r²SCAN+rVV10": -0.9, "RPBE": -0.4, "rev-vdW-DF2": -0.71}, "methods_on_its_sign": "they agree"}], "taking_off_an_atom": {"about": "The energy to take one atom of the surface into the gas, alone or with ligands from within 5 Å. PET-MAD-S ranked up to 12 unlike atoms that have enough within that reach, mostly with only their own and the nearest others, and DFT relaxed what the easiest of those left behind. That had no further search, so each value is an upper bound on its reaction's energy in this cell. A lone atom was taken from a modified site. Bonds and moves are net changes, since a like atom can drop into the hole. Only these products were tried.", "from_this_surface": [{"leaves_as": "Hf(g)", "its_unpaired_electrons_in_r²SCAN+rVV10": 2, "energy_eV": {"r²SCAN+rVV10": 12.08, "RPBE": 10.35, "rev-vdW-DF2": 11.42}, "methods_on_the_sign": "they agree", "bonds_cut": {"Hf–S": 5, "Hf–N": 1}, "net_bonds_gained_by_the_rest": {"Hf–S": 1, "S–S": 1, "Hf–N": -1}, "atoms_tried": 6, "largest_move_of_the_rest_Å": 1.38, "doubts": ["Some of these results are doubtful; see the notes after them."], "notes_on_the_results": {"doubts": ["In r²SCAN+rVV10 the program warned of: density in vacuum.", "In RPBE the program warned of: density in vacuum.", "In rev-vdW-DF2 the program warned of: density in vacuum."]}}], "from_the_starting_surface": [{"leaves_as": "Hf(g)", "its_unpaired_electrons_in_r²SCAN+rVV10": 2, "energy_eV": {"r²SCAN+rVV10": 8.68, "RPBE": 7.59, "rev-vdW-DF2": 8.72}, "methods_on_the_sign": "they agree", "bonds_cut": {"Hf–N": 5}, "atoms_tried": 1, "largest_move_of_the_rest_Å": 0.16}]}, "the_modified_layer": {"about": "All in r²SCAN+rVV10, as means over each group. For the surface's own atoms, two numbers are the values before and after the modification. Bonds are judged by distance. A back bond joins two of the starting surface's atoms, other than H and terminal groups, and counts as broken once it's 25% longer or another atom has gone into it. ICOHP (more negative for a stronger covalent bond, and not a bond energy) and the bond order ICOBI come from our DFT code's own, still provisional projection, and compare only between bonds of the same elements. Bader's charges are left out where their basins are in doubt. Löwdin's depend on the projection, and show only trends.", "added_atoms": [{"atoms": "4 S, bonded to 4 Hf, with at least one of those over 0.6 Å above it", "height_over_those_Å": 0.26, "Bader_charge_e": -1.19, "Löwdin_charge_e": -0.41, "S–Hf": {"length_Å": 2.658, "range_Å": [2.46, 2.82], "ICOHP_eV": -3.09, "ICOBI": 0.51}}, {"atoms": "3 S, bonded to 3 Hf", "height_over_those_Å": 0.81, "Bader_charge_e": -1.13, "Löwdin_charge_e": -0.42, "S–Hf": {"length_Å": 2.573, "range_Å": [2.47, 2.67], "ICOHP_eV": -3.84, "ICOBI": 0.67}}, {"atoms": "3 S, bonded to 2 Hf", "height_over_those_Å": 1.45, "Bader_charge_e": -1.02, "Löwdin_charge_e": -0.36, "S–Hf": {"length_Å": 2.418, "range_Å": [2.36, 2.5], "ICOHP_eV": -5.31, "ICOBI": 1.04}}, {"atoms": "2 S, bonded to 3 Hf, with at least one of those over 0.6 Å above it", "height_over_those_Å": -0.05, "Bader_charge_e": -1.17, "Löwdin_charge_e": -0.41, "S–Hf": {"length_Å": 2.589, "range_Å": [2.47, 2.79], "ICOHP_eV": -3.55, "ICOBI": 0.58}}, {"atoms": "1 S, bonded to 2 N, with at least one of those over 0.6 Å above it", "height_over_those_Å": 0.36, "Bader_charge_e": 0.98, "Löwdin_charge_e": 0.84, "S–N": {"length_Å": 1.636, "ICOHP_eV": -9.65, "ICOBI": 0.94}}, {"atoms": "1 S, bonded to 1 Hf and 2 N, with at least one of those over 0.6 Å above it", "height_over_those_Å": -0.59, "Bader_charge_e": 0.85, "Löwdin_charge_e": 0.78, "S–N": {"length_Å": 1.659, "ICOHP_eV": -9.24, "ICOBI": 0.92}, "S–Hf": {"length_Å": 2.764, "ICOHP_eV": -2.16, "ICOBI": 0.3}}, {"atoms": "1 S, bonded to 1 Hf and 1 N, with at least one of those over 0.6 Å above it", "height_over_those_Å": 0.26, "Bader_charge_e": -0.21, "Löwdin_charge_e": 0.06, "S–Hf": {"length_Å": 2.712, "ICOHP_eV": -2.75, "ICOBI": 0.46}, "S–N": {"length_Å": 1.71, "ICOHP_eV": -7.74, "ICOBI": 0.82}}, {"atoms": "1 S, bonded to 5 Hf, with at least one of those over 0.6 Å above it", "height_over_those_Å": 0.37, "Bader_charge_e": -1.25, "Löwdin_charge_e": -0.45, "S–Hf": {"length_Å": 2.77, "range_Å": [2.6, 2.91], "ICOHP_eV": -2.4, "ICOBI": 0.39}}], "lowest_and_highest_added_atom_over_the_starting_top_Å": [-2.02, 5.82], "mean_distance_to_the_nearest_like_added_atom_Å": {"S": 3.05}, "the_surface's_atoms": [{"atoms": "4 Hf, bonded to 1 S of the added atoms", "rise_Å": 0.75, "Bader_charge_e": [1.95, 2.38], "change_of_Löwdin_charge_e": 0.42, "back_bonds_an_atom": {"before": 6.0, "kept": 4.0, "broken": 2.0, "new": {"N": 0.8}}, "kept_back_bonds": {"to": "N", "length_Å": [2.27, 2.213], "ICOHP_eV": [-3.46, -4.49], "ICOBI": [0.432, 0.617]}}, {"atoms": "1 Hf, bonded to 2 S of the added atoms", "rise_Å": 1.13, "Bader_charge_e": [1.95, 2.44], "change_of_Löwdin_charge_e": 0.45, "back_bonds_an_atom": {"before": 6.0, "kept": 3.0, "broken": 3.0, "new": {"N": 1.0}}, "kept_back_bonds": {"to": "N", "length_Å": [2.28, 2.125], "ICOHP_eV": [-3.4, -5.55], "ICOBI": [0.43, 0.777]}}, {"atoms": "2 Hf, bonded to 3 S of the added atoms", "rise_Å": 0.92, "Bader_charge_e": [2.04, 2.32], "change_of_Löwdin_charge_e": 0.14, "back_bonds_an_atom": {"before": 5.0, "kept": 2.5, "broken": 2.5, "new": {"N": 0.5}}, "kept_back_bonds": {"to": "N", "length_Å": [2.263, 2.156], "ICOHP_eV": [-3.99, -4.9], "ICOBI": [0.563, 0.693]}}, {"atoms": "1 Hf, bonded to 4 S of the added atoms", "rise_Å": 1.35, "Bader_charge_e": [2.04, 2.29], "change_of_Löwdin_charge_e": 0.11, "back_bonds_an_atom": {"before": 5.0, "kept": 3.0, "broken": 2.0}, "kept_back_bonds": {"to": "N", "length_Å": [2.262, 2.325], "ICOHP_eV": [-3.99, -3.78], "ICOBI": [0.564, 0.58]}}, {"atoms": "3 lifted Hf, bonded to 4 S of the added atoms", "rise_Å": 4.01, "Bader_charge_e": [2.01, 2.27], "change_of_Löwdin_charge_e": 0.15, "back_bonds_an_atom": {"before": 5.3, "kept": 0.7, "broken": 4.7, "new": {"N": 0.7}}, "kept_back_bonds": {"to": "N", "length_Å": [2.296, 2.076], "ICOHP_eV": [-3.55, -5.82], "ICOBI": [0.492, 0.87]}}, {"atoms": "2 lifted Hf, bonded to 5 S of the added atoms", "rise_Å": 3.74, "Bader_charge_e": [2.04, 2.25], "change_of_Löwdin_charge_e": 0.05, "back_bonds_an_atom": {"before": 5.0, "kept": 1.0, "broken": 4.0}, "kept_back_bonds": {"to": "N", "length_Å": [2.262, 2.319], "ICOHP_eV": [-4.0, -3.16], "ICOBI": [0.564, 0.473]}}, {"atoms": "1 lifted Hf, bonded to 6 S of the added atoms", "rise_Å": 4.7, "Bader_charge_e": [2.04, 2.24], "change_of_Löwdin_charge_e": 0.04, "back_bonds_an_atom": {"before": 5.0, "kept": 0.0, "broken": 5.0}}, {"atoms": "4 N, bonded to 1 S of the added atoms", "rise_Å": -0.44, "Bader_charge_e": [-1.98, -1.63], "change_of_Löwdin_charge_e": 0.02, "back_bonds_an_atom": {"before": 5.2, "kept": 2.2, "broken": 3.0, "new": {"Hf": 0.5}}, "kept_back_bonds": {"to": "Hf", "length_Å": [2.285, 2.219], "ICOHP_eV": [-3.52, -4.29], "ICOBI": [0.471, 0.582]}}, {"atoms": "1 lifted N, bonded to 1 S of the added atoms", "rise_Å": 2.23, "Bader_charge_e": [-1.97, -1.59], "change_of_Löwdin_charge_e": 0.02, "back_bonds_an_atom": {"before": 5.0, "kept": 3.0, "broken": 2.0}, "kept_back_bonds": {"to": "Hf", "length_Å": [2.284, 2.26], "ICOHP_eV": [-3.71, -3.81], "ICOBI": [0.516, 0.551]}}], "broken_back_bonds_in_the_cell": 45}, "levels_eV": {"work_function_before_and_after": {"r²SCAN+rVV10": [2.45, 6.17], "RPBE": [2.22, 5.87], "rev-vdW-DF2": [2.84, 6.14]}, "its_change": {"r²SCAN+rVV10": 3.72, "RPBE": 3.65, "rev-vdW-DF2": 3.3}}, "other_structures": {"others_that_r²SCAN+rVV10_relaxed_to_within_0.01_to_0.2_eV_a_cell": 0, "some_with_other_sites_or_bonds (which needn't be the next lowest)": [{"r²SCAN+rVV10_energy_above_this_one_eV_a_cell": 0.76, "added_atoms": "5 S bonded to 4 Hf, with at least one of those over 0.6 Å above it; 4 S bonded to 3 Hf; 2 S bonded to 1 N; 2 S bonded to 2 Hf; 2 S bonded to 2 Hf and 1 N, with at least one of those over 0.6 Å above it; 1 S bonded to 3 Hf, with at least one of those over 0.6 Å above it. Broken bonds of the surface's own: 41. New ones: 5."}, {"r²SCAN+rVV10_energy_above_this_one_eV_a_cell": 1.12, "added_atoms": "6 S bonded to 3 Hf; 4 S bonded to 1 Hf and 1 N, with at least one of those over 0.6 Å above it; 4 S bonded to 5 Hf, with at least one of those over 0.6 Å above it; 2 S bonded to 2 Hf. Broken bonds of the surface's own: 40. New ones: 8."}]}, "structure": {"about": "Relaxed in r²SCAN+rVV10, in Cartesian Å, and without its 16 deepest atoms.", "cell": [[9.03, 0.0, 0.0], [0.0, 9.03, 0.0], [0.0, 0.0, 26.0]], "added": ["S 4.81 0.47 14.66", "S 2.12 2.82 14.56", "S 4.59 5.40 14.34", "S 0.13 0.16 13.84", "S 6.98 7.09 12.93", "S 7.10 3.11 12.73", "S 2.44 7.31 12.49", "S 0.64 5.09 11.58", "S 4.52 0.75 11.55", "S 1.55 1.68 11.29", "S 7.01 8.39 10.19", "S 5.12 6.35 10.10", "S 7.99 5.04 9.58", "S 0.94 7.74 9.29", "S 5.83 2.52 9.19", "S 2.78 7.73 6.82"], "others": ["Hf 2.69 0.78 13.39", "Hf 2.61 4.70 13.15", "Hf 6.63 0.63 13.09", "Hf 5.62 5.03 12.25", "Hf 0.04 7.80 11.77", "N 3.75 4.33 11.54", "N 7.75 0.56 11.07", "Hf 8.40 2.52 10.50", "Hf 3.40 2.79 10.07", "Hf 2.69 5.95 10.03", "Hf 4.75 8.85 9.12", "N 2.58 4.29 8.88", "N 6.91 8.51 8.59", "N 3.31 1.26 8.58", "N 8.99 2.07 8.57", "N 7.08 5.22 8.15", "N 3.70 7.21 8.12", "Hf 1.36 0.92 7.64", "Hf 7.83 3.36 7.48", "Hf 5.33 5.96 7.44", "Hf 8.66 6.57 7.21", "Hf 4.45 2.16 6.91", "Hf 2.20 4.39 6.88", "Hf 6.91 0.08 6.66", "N 1.76 6.49 6.46", "N 4.34 4.45 6.39", "N 0.08 4.57 6.38", "N 4.81 0.23 6.36", "N 9.01 8.82 6.36", "N 2.31 2.33 6.34", "N 6.68 2.20 6.29", "N 6.76 6.96 6.28", "Hf 4.51 4.51 4.26", "Hf 6.77 6.77 4.26", "Hf 4.51 0.00 4.26", "Hf 6.77 2.26 4.26", "Hf 0.00 4.51 4.26", "Hf 2.26 6.77 4.26", "Hf 0.00 0.00 4.26", "Hf 2.26 2.26 4.26", "N 6.77 4.51 4.26", "N 0.00 6.77 4.26", "N 6.77 0.00 4.26", "N 0.00 2.26 4.26", "N 2.26 4.51 4.26", "N 4.51 6.77 4.26", "N 2.26 0.00 4.26", "N 4.51 2.26 4.26"]}, "second_code": {"method": "r²SCAN+rVV10 single points on the same structures, in our DFT code and in VASP (600 eV), in eV. Both use one k-point, so they compare the codes and aren't converged values.", "1/2 S₂(g) → S(surface)": {"our DFT code": -1.82, "VASP": -1.79}}, "notes_on_the_results": {"doubts": ["In r²SCAN+rVV10 the program warned of: density in vacuum.", "In RPBE the program warned of: density in vacuum.", "In rev-vdW-DF2 the program warned of: density in vacuum.", "In r²SCAN+rVV10 the work function of the slab's held back has moved by -0.76 eV (25%), so the slab is thin for this layer."]}, "run_times": ["r²SCAN+rVV10 relaxation of the starting surface in our DFT code, with other functionals' single points (64 atoms): 7,246 s on 16 vCPUs (Intel Xeon).", "r²SCAN+rVV10 relaxations of a gas in our DFT code, with other functionals' single points, 5 runs (1 to 3 atoms): 29 to 1,340 s each on 8 vCPUs (AMD EPYC, Intel Xeon).", "relaxations with the treatment undone, on the learned potential PET-MAD-S (1.6): 20 s on 32 vCPUs (AMD EPYC 9755).", "r²SCAN+rVV10 relaxations of the surfaces that products leave behind, in our DFT code, with other functionals' single points, 2 runs (63 to 79 atoms): 1,274 to 1,825 s each on 32 vCPUs (AMD EPYC, AMD EPYC 9755).", "basin hopping on the learned potentials PET-MAD-XS and PET-MAD-S (1.6), 2 runs (80 atoms): 2,033 to 2,231 s each on 16 vCPUs (AMD EPYC).", "relaxations with a learned potential, and not DFT, 3 runs (80 atoms): 2 to 32 s each on one shared H100.", "r²SCAN+rVV10 relaxations of a coverage's candidates in our DFT code, with other functionals' single points, 3 runs (80 atoms): 1,828 to 5,943 s each on 32 vCPUs (AMD EPYC 9755, Intel Xeon 6975P-C).", "single point with r²SCAN+rVV10 in our DFT code, 2 runs (64 to 80 atoms): 351 to 405 s each on 16 vCPUs (AMD EPYC 9755)."]}